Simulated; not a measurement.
{"formula": "V3S4", "space_group": "P6_3/m", "property": "surface energy and work function", "of": {"face": "(1 0 -1 0)", "terminations": ["half a plane of S, with S at 0.18 Å and VS at 0.35 Å beneath it as cut", "half a plane of S, with V at 1.44 Å beneath it as cut"]}, "method": {"name": "r²SCAN on a slab", "program": "dft", "known_error": "In our r²SCAN tests on four faces of Fe and Ni, work functions were 0.25 to 1.0 eV too low, and Fe's mean surface energy matched measurement; other magnets' are untested."}, "notes": ["The slab was started in the crystal's magnetic order, and no other was tried at the face.", "The surface stress is rough: in our test on one face of a metal, it went from 0.8 to 1.9 N/m with the mesh and the thickness.", "The moments are sizes, for each element's outermost atoms, however deep those lie. Each is within a sphere whose radius is about 0.4 of its atom's shortest bond, so a change in that bond at the face changes the value by that alone.", "The cut leaves half of one plane on each side, and a face that ends in a whole plane can have very different values.", "The cut breaks 15.6 V–S (2.36 to 2.51 Å) and 3.1 V–V (3.08 Å) bonds per nm², for the two new faces together.", "The slab's two sides differ, so its energy and stress are their means, and any pair of numbers is in the order of the terminations.", "The slab is bare and stoichiometric. A learned potential (PET-OMat) chose its cut and starting positions, from which r²SCAN relaxed it, with its middle held. A reconstruction may have been missed, and no other thickness was tried.", "The remaining notes are on the crystal's structure and ground state.", "A real form can lie above another if it is made at high pressure or temperature. DFT can also misrank two forms, as r²SCAN puts rutile above anatase, and hcp Co above bcc.", "r²SCAN can give a metal moments that are too large, or that the real one lacks, and can choose the wrong order.", "r²SCAN's large moments on V made several metals' volumes over 5% too large in our tests."], "caution": "Some of these results are doubtful; see the notes after them.", "structure": {"cell": {"a": 9.297, "c": 3.442}, "sites": [["V", "6h", 0.4857, 0.1306, 0.25], ["S", "2c", "1/3", "2/3", 0.25], ["S", "6h", 0.3551, 0.3091, 0.25]], "relaxed_in": "r²SCAN", "starting_structure": "a measured one from the Crystallography Open Database", "slab": {"atoms": 56, "thickness_A": 16.1, "surface_cell": {"a": 6.88, "b": 9.92, "gamma": 110.0}}}, "values": {"mean_surface_energy_J_per_m2": 0.72, "work_function_eV": [5.11, 5.25], "mean_tensile_surface_stress_averaged_over_directions_N_per_m": 0.3, "outer_atoms_move_out_from_slab_middle_A": [{"S": 0.03}, {"S": 0.2}], "moment_within_spheres_of_topmost_atoms_μB": [{"V": 1.56}, {"V": {"least": 0.82, "greatest": 1.42}}], "their_moment_within_spheres_in_the_crystal_μB": [{"V": 1.71}, {"V": 1.66}]}, "ground_state": {"method": "r²SCAN", "program": "dft", "energy_above_hull_meV_per_atom": 47, "magnetic_order": "antiferromagnetic"}, "notes_on_the_results": {"notes": ["Relaxing forms new V–S bonds of 2.22 Å in place of severed ones.", "It moves S atoms by up to 2.8 Å, so the values are of a face that has rearranged, and may no longer end as it was cut.", "Another cut of this face gives 0.76 J/m², as the mean of its two sides.", "The remaining notes are on the crystal's structure and ground state.", "Its volume ends 8% larger than in the measured structure from which it began, which is beyond the usual error.", "The crystal lies 47 meV per atom above another structure of this formula, a measured one (COD 1537894) in space group C2/m.", "A non-collinear magnetic order, of which none was calculated, is likely to be lower.", "In its magnetic order, a distortion strains the crystal by up to 0.8% and shifts atoms by up to 0.04 Å, which is averaged out in the structure that is given.", "The ground state's bands, in r²SCAN, touch or overlap only slightly, and that functional can close a real gap."]}, "run_times": {"this_property": ["The learned potential PET-OMat, first guess at the structure, which DFT may not use (28 atoms): 11 s on 4 vCPUs (Intel Xeon).", "The learned potential PET-OMat, screening and relaxations of candidate slabs, 5 runs: from 11 s (at most 96 atoms) to 5.3 min (at most 155 atoms, 5 faces) on 16 vCPUs (AMD EPYC), summing to 12 min.", "r²SCAN relaxation in a fixed cell, 3 runs (spin-polarised, cell with vacuum): from 39 min (56 atoms, 24 k-points, 5 steps) to 93 min (84 atoms, 18 k-points, 8 steps) on 16 vCPUs (AMD EPYC), summing to 3.1 h.", "r²SCAN relaxation in a fixed cell, 2 runs (112 atoms, 12 k-points, spin-polarised, cell with vacuum, 7 steps): 57 min each on 32 vCPUs (AMD EPYC).", "r²SCAN single point, 5 runs (spin-polarised): from 4.9 min (28 atoms, 432 k-points) to 43 min (56 atoms, 48 k-points, cell with vacuum) on 16 vCPUs (AMD EPYC), summing to 1.8 h.", "r²SCAN single point, 3 runs (spin-polarised, cell with vacuum): from 17 min (84 atoms, 32 k-points) to 59 min (112 atoms, 24 k-points) on 32 vCPUs (AMD EPYC), summing to 2.0 h.", "r²SCAN single point with band energies, 2 runs (spin-polarised, cell with vacuum): 23 min (84 atoms, 32 k-points, bands at 17 k-points) and 62 min (112 atoms, 24 k-points, bands at 14 k-points) on 32 vCPUs (AMD EPYC).", "Together these used 252 vCPU-hours.", "These runs were for 5 cuts of its faces together."]}}